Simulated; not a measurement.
{"formula": "C17H8AgF3N2O3S", "space_group": "P-1", "property": "Bader charges", "method": {"name": "r²SCAN+rVV10, with Bader's analysis of the density", "program": "our DFT code", "known_error": "In our tests on over 100 crystals, our DFT code's and VASP's mean charges of an element differed by 0.01 e in the median, and by about 0.3 e at most, in perchlorates, where our DFT code's match a calculation with all the electrons."}, "notes": ["Sites are numbered by element in the order of the structure's list, and are given only where an element's atoms differ by 0.05 e or more.", "A Bader charge is not an oxidation state: in a salt it's usually smaller, and in an alloy it also counts how the atoms share the space.", "Our own script averages the atoms' charges, and gives any maximum of the density on a bond between two like atoms of a non-metal or metalloid to those atoms.", "The remaining notes are on the crystal's structure and ground state.", "r²SCAN+rVV10 puts Cu's and Ag's filled d levels too high, so such a compound's gap is typically 0.6 to 1.1 eV too narrow, and can close."], "structure": {"cell": {"a": 8.872, "b": 10.059, "c": 10.256, "alpha": 63.74, "beta": 83.35, "gamma": 88.45}, "sites": [["Ag", "2i", 0.17, 0.1909, 0.0054], ["C", "2i", 0.0139, 0.3482, 0.2852], ["C", "2i", 0.0084, 0.7989, 0.4542], ["C", "2i", 0.0444, 0.7769, 0.5918], ["C", "2i", 0.0875, 0.3, 0.5606], ["C", "2i", 0.0746, 0.9213, 0.3268], ["C", "2i", 0.1072, 0.4495, 0.2978], ["C", "2i", 0.1468, 0.425, 0.4353], ["C", "2i", 0.2456, 0.5229, 0.4519], ["C", "2i", 0.3303, 0.5998, 0.4761], ["C", "2i", 0.3451, 0.5007, 0.7751], ["C", "2i", 0.3857, 0.8129, 0.0092], ["C", "2i", 0.3866, 0.1782, 0.3752], ["C", "2i", 0.3942, 0.1263, 0.5246], ["C", "2i", 0.4247, 0.6779, 0.5216], ["C", "2i", 0.4334, 0.6264, 0.6737], ["C", "2i", 0.4717, 0.3026, 0.276], ["C", "2i", 0.4866, 0.1973, 0.5761], ["O", "2i", 0.0927, 0.813, 0.0534], ["O", "2i", 0.2098, 0.8272, 0.8186], ["O", "2i", 0.226, 0.0419, 0.8692], ["N", "2i", 0.1306, 0.0208, 0.2239], ["N", "2i", 0.2732, 0.398, 0.8589], ["H", "2i", 0.0161, 0.6336, 0.8208], ["H", "2i", 0.1152, 0.2797, 0.6677], ["H", "2i", 0.1188, 0.8542, 0.6023], ["H", "2i", 0.1494, 0.5487, 0.202], ["H", "2i", 0.3139, 0.1227, 0.3356], ["H", "2i", 0.3276, 0.0294, 0.6032], ["H", "2i", 0.4662, 0.3454, 0.1596], ["H", "2i", 0.4888, 0.1573, 0.6925], ["S", "2i", 0.2079, 0.8815, 0.9279], ["F", "2i", 0.39, 0.6646, 0.0624], ["F", "2i", 0.3991, 0.8483, 0.1183], ["F", "2i", 0.5061, 0.8714, 0.9083]], "relaxed_in": "r²SCAN+rVV10", "starting_structure": "a measured one from the Crystallography Open Database"}, "values": {"mean_charges_e": {"Ag": 0.77, "C": 0.22, "O": -1.39, "N": -1.33, "H": 0.1, "S": 3.51, "F": -0.68}, "charges_of_unlike_sites_e": {"C1": 0.0, "C2": 0.1, "C3": -0.01, "C4": 0.02, "C5": 0.96, "C6": -0.01, "C7": 0.11, "C8": -0.19, "C9": -0.15, "C10": 0.96, "C11": 1.79, "C12": 0.0, "C13": -0.02, "C14": 0.11, "C15": 0.12, "C16": 0.01, "C17": 0.0}, "mean_basin_volumes_Å3": {"Ag": 22.6, "C": 10.5, "O": 17.5, "N": 20.2, "H": 6.4, "S": 4.7, "F": 14.8}}, "ground_state": {"method": "r²SCAN+rVV10", "program": "our DFT code", "energy_above_hull_meV_per_atom": 387, "magnetic_order": "none"}, "notes_on_the_results": {"notes": ["The basins leave out 3% of the cell, where the density is under 0.001 electrons per bohr³.", "The remaining notes are on the crystal's structure and ground state.", "Its volume ends 6% smaller than in the measured structure from which it began. The calculation leaves out thermal and zero-point expansion."]}, "run_times": {"this_property": ["Our DFT code, r²SCAN+rVV10 single point with Bader charges (70 atoms, 60 k-points): 59 s on 16 vCPUs (AMD EPYC)."]}}